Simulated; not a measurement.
{"formula": "CaCoTeO5", "space_group": "C2/c", "property": "magnetic ground state among collinear orders", "method": {"name": "r²SCAN+U (U = 2.3 eV on Co)", "program": "dft", "known_error": "On oxides and halides with a U in our tests, it told rightly whether a magnet has a net moment or is an antiferromagnet in 158 of 184, missed measured ordered moments by 0.3 μB on average, and gave an order to 10 of 11 that really have none. Its competing phases and elements may have used one too. Put on one zero, their energies agreed within 0.13 meV per atom in nine of ten, but about one magnetic run in fifty ended in another state."}, "notes": ["The moments are spins alone, and a site's is that within a sphere whose radius is about 0.4 of its atom's shortest bond.", "A label such as O2 counts that element's sites, in the structure's order.", "The values with spin–orbit coupling rest on a further run, with no atom moved and the spins started along c. All the others leave it out.", "In our tests on oxides, the gap in r²SCAN with a U missed measured ones by 0.5 eV on average, and was about as often too wide as too narrow."], "caution": "Some of these results are doubtful; see the notes after them.", "structure": {"cell": {"a": 6.667, "b": 9.292, "c": 7.41, "beta": 114.43}, "sites": [["Ca", "4e", 0, 0.33, 0.25], ["Co", "4e", 0, 0.6884, 0.25], ["Te", "4a", 0, 0, 0], ["O", "4e", 0, 0.0708, 0.25], ["O", "8f", 0.097, 0.193, 0.5868], ["O", "8f", 0.198, 0.4559, 0.9195]], "relaxed_in": "r²SCAN+U (U = 2.3 eV on Co)", "starting_structure": "a calculated one from the Alexandria database"}, "values": {"magnetic_order": "antiferromagnetic", "kind_of_order_is_decided_in_this_method": true, "net_moment_μB_per_formula_unit": 0.0, "site_moments_μB": {"Co": [2.47, -2.47], "O2": [0.04, -0.04], "O3": [0.04, -0.04]}, "with_spin_orbit": {"sizes_of_spin_moments_μB": {"Co": 2.47}}, "without_it_on_the_same_k_points": {"sizes_of_spin_moments_μB": {"Co": 2.47}}, "list_of_orders": [{"order": "the ground state's order (spins opposed in all of the Co–Co pairs at 3.99 Å and none at 5.10 Å)", "energy_meV_per_magnetic_atom": -8.4}, {"order": "spins opposed in half of the Co–Co pairs at 3.99 Å and half at 5.10 Å", "energy_meV_per_magnetic_atom": -6.7}, {"order": "spins opposed in none of the Co–Co pairs at 3.99 Å and all at 5.10 Å", "energy_meV_per_magnetic_atom": -5.5}, {"order": "spins opposed in all of the Co–Co pairs at 3.99 Å and half at 5.10 Å", "energy_meV_per_magnetic_atom": -5.3}, {"order": "parallel spins", "energy_meV_per_magnetic_atom": 0}]}, "ground_state": {"method": "r²SCAN+U", "program": "dft", "energy_above_hull_meV_per_atom": 16}, "notes_on_the_results": {"notes": ["By their coarse meshes of k-points, the list's energies can be several meV off.", "Spins are opposed in all of the Co–Co pairs at 3.99 Å and in none at 5.10 Å. The spins form alternating (100) layers, 3.0 Å apart.", "This is the lowest state found from 11 collinear starts. The list's distances and energies, per Co, are from rougher runs with fewer k-points, on the structure relaxed from parallel spins. With the full k-points, and relaxed only where that promised a gain, this state lies 8.4 meV per Co below parallel spins. Relaxing this order promised next to no gain, so its structure is the one to which the parallel start relaxed. The list leaves out further states, from −4.6 up.", "The electrons with a U may settle in several states, and this is the lowest that a search found in this cell."]}}